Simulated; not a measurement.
{"formula": "Ni5Cu7", "space_group": "C2/m", "property": "altermagnetism and spin splitting", "method": {"name": "r²SCAN", "program": "dft", "known_error": "Its classing of a given order agreed with a second analysis for all 137 antiferromagnets in our tests, so it is as sure as the calculated order and structure."}, "notes": ["The remaining notes are on the crystal's structure and ground state.", "r²SCAN can give a metal moments that are too large, or that the real one lacks, and can choose the wrong order."], "caution": "The crystal's structure or ground state is in some doubt; see the notes after the results.", "structure": {"cell": {"a": 10.601, "b": 3.519, "c": 7.902, "beta": 116.66}, "sites": [["Ni", "2a", 0, 0, 0], ["Ni", "4i", 0.1711, 0, 0.5034], ["Ni", "4i", 0.2488, 0, 0.2528], ["Cu", "2d", 0, 0.5, 0.5], ["Cu", "4i", 0.0831, 0, 0.748], ["Cu", "4i", 0.3333, 0, 0.9994], ["Cu", "4i", 0.4165, 0, 0.7502]], "relaxed_in": "r²SCAN", "starting_structure": "a calculated one from the Alexandria database"}, "values": {"is_altermagnet": false, "largest_spin_moment_within_a_sphere_μB": 0.55}, "ground_state": {"method": "r²SCAN", "program": "dft", "energy_above_hull_meV_per_atom": 48, "magnetic_order": "antiferromagnetic", "kind_of_order_is_decided_in_this_method": false}, "notes_on_the_results": {"notes": ["In the calculated order, spins are parallel out to 3.52 Å, and opposed in all of the Ni2–Ni2 pairs at 3.60 Å and in none of the Ni3–Ni3 pairs at 4.27 Å. That leaves out the Ni atoms with smaller moments. An element's sites are numbered as they come in the structure. The real crystal's pattern can be another.", "It isn't an altermagnet, since a translation takes one spin's atoms to the other's, which makes the two spins' bands the same at every k-point. None of the orders that were searched is one.", "The remaining notes are on the crystal's structure and ground state.", "Another structure of this formula, one from Alexandria in space group Cmmm, lies 7 meV per atom below the crystal.", "The magnetic order is undecided, since the lowest states are too close to rank with confidence."]}}